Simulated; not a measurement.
{"formula": "Rb2CdMnF6", "space_group": "Fm-3m", "property": "effective masses", "method": {"name": "r²SCAN+U without spin–orbit coupling or phonons, as the bare bands' conductivity masses, averaged over each edge's carriers at 300 K", "program": "The DFT code and BoltzTraP2 26.3.1", "known_error": "We have no test on magnets, whose masses depend strongly on the functional and the U."}, "notes": ["The distance to the next band is the least at one k-point, among the states within 0.1 eV of the edge.", "The masses are averaged over magnetic domains.", "The moments are held in their order, which a real crystal may have lost at 300 K. Another order, even of nearly the same energy, can halve or double a heavy mass.", "These masses can depend strongly on the U, and with the same U two codes differed by a quarter in one of our tests. Real carriers in such a crystal may hop as small polarons, which are left out.", "The remaining notes are on the crystal's structure and ground state.", "In our tests on five chlorides and bromides, the gap in r²SCAN with a U was up to 1.5 eV too narrow. We have tested no fluoride, whose gap may be several eV too narrow.", "r²SCAN+U can choose the wrong magnetic order, or give one to a crystal that really has none."], "structure": {"cell": {"a": 8.65}, "sites": [["Rb", "8c", 0.25, 0.25, 0.25], ["Cd", "4a", 0, 0, 0], ["Mn", "4b", 0.5, 0.5, 0.5], ["F", "24e", 0.2564, 0, 0]], "relaxed_in": "r²SCAN+U (U = 1.7 eV on Mn)", "starting_structure": "a calculated one from the Alexandria database"}, "values": {"electron_mass_mₑ": 0.51, "electron_density_of_states_mass_mₑ": 0.51, "effective_density_of_conduction_states_at_300_K_per_cm3": 9e+18, "distance_to_the_next_conduction_band_of_its_spin_eV": 1.58, "hole_mass_mₑ": 1.7, "hole_density_of_states_mass_mₑ": 3.1, "effective_density_of_valence_states_at_300_K_per_cm3": 1.4e+20, "distance_to_the_next_valence_band_of_its_spin_eV": 0.29}, "ground_state": {"method": "r²SCAN+U", "program": "dft", "energy_above_hull_meV_per_atom": 0, "magnetic_order": "antiferromagnetic"}, "notes_on_the_results": {"notes": ["The magnetic cell is twice as large as the crystal's primitive cell. That folds the bands, so the next band can be the same one, brought from another wavevector."]}, "run_times": {"this_property": ["r²SCAN+U single point with band energies, 7 runs (20 atoms, 108 k-points, spin-polarised): from 8 s (bands at 1 k-point) to 71 s (bands at 320 k-points) on 16 vCPUs (Intel Xeon), summing to 3.7 min.", "BoltzTraP2, band interpolation and Boltzmann transport (20 atoms, 6 bands, 185 irreducible k-points): 7 s on 4 vCPUs (AMD EPYC).", "Together these used 59 vCPU-minutes."]}}